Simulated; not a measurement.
{"formula": "BaRh5P2", "space_group": "Immm", "property": "electric field gradients and quadrupole couplings", "method": {"name": "r²SCAN", "program": "dft", "known_error": "In our tests on 74 crystals, 83 quadrupole couplings of various elements lay typically 10% from the measured ones, and within 25% four times in five, though small ones can be far off."}, "notes": ["The gradients are for atoms at rest. Vzz is the tensor's principal value of largest size. A coupling is the size of eQVzz/h, for the isotope's tabulated quadrupole moment Q (Stone, IAEA, INDC(NDS)-0833, 2021). A site's number counts its element's sites in the structure's order."], "caution": "Some of these results are doubtful; see the notes after them.", "values": {"sites": {"Ba": {"Vzz_1e21_V_per_m2": 7.02, "asymmetry": 0.14, "Vzz_axis": "along a", "isotope": "137Ba", "quadrupole_coupling_size_MHz": 40.1, "highest_NQR_line_MHz": 20.1}, "Rh1": {"Vzz_1e21_V_per_m2": 5.29, "asymmetry": 0.62}, "Rh2": {"Vzz_1e21_V_per_m2": -4.65, "asymmetry": 0.62}, "P": {"Vzz_1e21_V_per_m2": 4.16, "asymmetry": 0.39}}}, "structure": {"cell": {"a": 3.897, "b": 6.769, "c": 9.943}, "sites": [["Ba", "2a", 0, 0, 0], ["Rh", "2d", 0.5, 0, 0.5], ["Rh", "8l", 0, 0.1961, 0.34], ["P", "4j", 0.5, 0, 0.2721]], "relaxed_in": "r²SCAN", "starting_structure": "a calculated one from the Alexandria database"}, "ground_state": {"method": "r²SCAN", "program": "dft", "energy_above_hull_meV_per_atom": 15, "magnetic_order": "none"}, "notes_on_the_results": {"notes": ["At Rh1, Rh2 and P, a coarser mesh of k-points may change the gradient by up to a quarter, or by 0.04 × 10²¹ V/m² where it is small."]}, "run_times": {"this_property": ["r²SCAN single point with electric field gradients, 2 runs (8 atoms): 15 s (1,536 k-points) and 24 s (3,600 k-points) on 16 vCPUs (AMD EPYC)."]}}